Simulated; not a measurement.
{"material": "amorphous SiO₂/largely crystalline HfO₂ with an oxide layer of 50% La and 50% Mo", "family": "dipole layers between amorphous silica and largely crystalline hafnia", "design": {"dopant": "La", "codopant": "Mo", "share": 50}, "added_cations_1e14_per_cm2": {"La": 3.63, "Mo": 3.63}, "method": "Learned potentials made this structure. NEP89 quenched the two films, and PET-MAD relaxed them, and then, with every mass set to 25 u, melted the middle of the stack at 5000 K, held it at 3200 K for 4.5 ps, cooled it to 1400 K in 9 ps and then to 100 K, and relaxed it. r²SCAN at 500 eV (PAW, Γ point, dipole correction) then relaxed it for up to 12 steps, towards 0.12 eV/Å. Atoms tagged 0 stayed where the potentials put them, and those tagged 2 moved as one body. The undoped stacks' and crystalline oxides' values were calculated beforehand in the DFT code, with the same PAW files. A threshold shift is the vacuum step of a blank, which is the same stack with a layer of HfO₂, less this stack's.", "check_against_measurements": "This method missed its check: for six elements, differences between mean shifts were 0.32 V off, where 0.25 was allowed and predicting no change gives 0.44. That supports a large change's direction, and not its size. The other quantities are unchecked. No measured shift was compared for Mo.", "limits": "There is no silicon channel, gate metal or fixed charge, and the layer was put at the interface by hand. The potentials have no explicit long-range electrostatics. PET-MAD's energies favour large dipoles more than r²SCAN's do, so it probably exaggerates differences between layers. The slab's free faces can set its gap. The melt's height is fixed by an assumed volume for each oxide, which the added thickness mostly repeats.", "note": "This is one small glass. Its step scatters from glass to glass by 0.6 to 1.2 V, depending on the layer, so only the mean of many is a prediction. A state's shares are as the DFT code divides it among the atoms, and another division would give other shares.", "zero_of_the_shifts": "The blank only adds HfO₂ to HfO₂, which should shift nothing, yet its vacuum step lies 0.26 ± 0.05 V from that of the stack with no layer, for an unknown cause. So the zero of these shifts is unsure by about that much, and those from the blank were mostly more negative than the measured ones.", "threshold_shift_of_all_cells_V": {"mean": -0.446, "standard_error": 0.066, "cells": 127, "mean_from_the_stack_with_no_layer": -0.179}, "r2SCAN": {"vacuum_step_hafnia_less_silica_eV": -0.844, "slab_gap_eV": 2.386, "highest_filled_state_shares": {"O": 0.95, "Si": 0.0, "Hf": 0.05, "Mo": 0.0, "La": 0.0}, "lowest_empty_state_shares": {"O": 0.36, "Si": 0.0, "Hf": 0.02, "Mo": 0.59, "La": 0.03}, "threshold_shift_V": -0.107, "largest_force_left_eV_per_angstrom": 0.085, "dopants": {"La": {"effective_coordination_number": 4.84, "oxygen_bond_angstrom": 2.384, "share_of_its_oxygens_on_Si": 0.32, "share_of_its_oxygens_on_Hf": 0.21}, "Mo": {"effective_coordination_number": 4.1, "oxygen_bond_angstrom": 1.788, "share_of_its_oxygens_on_Si": 0.06, "share_of_its_oxygens_on_Hf": 0.41}}, "Si_O_Si_bridges": 45, "oxygens_on_one_Si": 6, "O_O_bonds": 0}, "structure_from_the_learned_potentials": {"cell_angstrom": [10.5, 10.5, 30.0], "elements": "O O O O Si O O Si O O O Si O O Si O O Si O O O O O O O O O O Si O Si O Si O O Si O Si O O O O Si O Si O O Si O O Si Si Si O O Si O O O O O Si Si O Si Si O Si Si Si O O O O O O O O O O Hf Hf Hf Hf Hf O Hf O O Hf Hf O O O O O O O O Hf O O O Hf Hf O Hf O O Hf Hf O Hf O O Hf O O O O O O Hf O O Hf Hf Hf O O Hf Hf Hf O Hf O O O O O O O O O O Mo O O O O O O O O La Mo La Mo O O O Mo La La O O O O O O", "tags": "01000010101100001000110010110110011101110110101010101000111111100011011021212121222121112212122222112212122111122221211112211211211122221111122111111111111111111111111111", "positions_angstrom": [[1.927, 1.31, 7.619], [6.843, 0.564, 11.334], [3.949, 4.829, 5.848], [0.362, 1.265, 5.498], [1.901, 1.433, 5.986], [4.692, 8.739, 5.364], [6.482, 4.693, 13.007], [2.369, 4.428, 5.978], [0.725, 1.054, 12.378], [0.579, 6.617, 7.422], [7.798, 9.393, 14.841], [5.46, 4.959, 11.727], [9.398, 4.539, 7.199], [5.057, 4.369, 8.049], [8.849, 8.543, 6.044], [2.846, 0.21, 5.472], [0.862, 8.852, 12.236], [0.757, 1.27, 8.736], [10.086, 7.746, 5.323], [2.122, 8.178, 5.843], [9.064, 10.095, 12.443], [9.036, 5.551, 11.915], [7.41, 8.107, 5.411], [7.438, 3.297, 8.424], [5.515, 2.439, 9.879], [5.612, 6.641, 6.658], [4.988, 7.984, 9.597], [2.705, 7.93, 10.707], [5.364, 5.053, 6.618], [0.256, 3.681, 11.884], [4.143, 2.4, 12.755], [6.166, 9.104, 7.482], [8.04, 3.655, 6.947], [2.838, 2.531, 13.623], [0.0, 4.971, 9.538], [9.776, 8.966, 8.997], [9.86, 1.13, 7.931], [0.137, 10.119, 12.891], [4.295, 1.141, 11.746], [1.056, 2.188, 9.983], [2.357, 2.89, 5.425], [10.491, 7.81, 9.922], [6.068, 3.68, 14.282], [6.804, 4.389, 6.137], [0.167, 2.166, 11.35], [1.598, 4.3, 7.434], [4.816, 8.848, 12.174], [5.981, 8.136, 6.174], [9.179, 1.67, 10.892], [1.528, 5.65, 5.223], [5.449, 1.022, 10.612], [9.491, 1.085, 6.344], [6.075, 3.745, 9.16], [8.904, 10.156, 5.892], [3.611, 9.394, 7.67], [0.962, 7.053, 5.905], [7.472, 3.153, 19.32], [1.042, 6.208, 11.651], [8.56, 9.699, 9.842], [0.555, 10.079, 9.123], [6.301, 4.811, 10.357], [8.407, 0.236, 11.085], [4.297, 7.81, 11.068], [8.875, 8.168, 7.618], [4.966, 9.235, 8.561], [0.256, 5.11, 7.937], [4.656, 6.34, 11.68], [10.383, 5.148, 11.167], [3.306, 9.262, 6.071], [1.155, 7.742, 11.089], [5.051, 0.045, 9.443], [8.444, 2.309, 6.124], [2.437, 6.673, 24.714], [4.862, 4.412, 15.055], [2.433, 1.424, 24.717], [2.372, 8.097, 20.965], [5.935, 9.113, 24.773], [9.443, 0.252, 21.104], [4.182, 1.463, 22.763], [0.58, 5.48, 19.23], [9.436, 5.302, 23.243], [4.186, 2.716, 24.347], [0.686, 7.965, 24.345], [7.549, 7.168, 20.635], [7.684, 7.966, 24.345], [4.088, 0.118, 19.144], [0.62, 6.942, 20.67], [9.481, 2.842, 20.92], [7.684, 1.466, 22.762], [0.686, 2.715, 24.346], [9.477, 9.462, 19.245], [2.436, 9.114, 24.777], [7.567, 8.618, 19.073], [0.687, 4.187, 22.957], [0.681, 1.464, 22.761], [2.436, 3.865, 24.775], [9.434, 6.67, 24.715], [7.683, 6.715, 22.76], [0.679, 0.272, 19.147], [9.296, 4.375, 19.569], [5.934, 6.672, 24.715], [9.436, 3.861, 24.768], [9.367, 8.096, 20.811], [2.438, 0.052, 23.248], [7.861, 1.551, 20.628], [5.935, 1.423, 24.717], [5.935, 5.302, 23.244], [3.434, 6.352, 16.119], [9.443, 5.584, 21.175], [5.61, 9.223, 18.616], [4.15, 1.482, 20.58], [7.685, 9.439, 22.957], [5.935, 0.052, 23.247], [9.436, 9.11, 24.768], [5.936, 3.864, 24.772], [0.669, 1.626, 20.595], [4.183, 6.713, 22.758], [3.357, 10.252, 14.754], [5.722, 8.109, 20.612], [4.841, 2.924, 19.419], [5.862, 5.54, 21.053], [4.185, 4.186, 22.958], [4.185, 7.964, 24.345], [1.862, 1.763, 16.096], [3.839, 8.137, 18.891], [7.686, 2.716, 24.346], [2.319, 9.44, 19.395], [5.913, 4.596, 19.23], [4.185, 9.437, 22.958], [2.364, 5.531, 21.078], [2.285, 4.368, 19.279], [4.039, 6.939, 20.598], [9.437, 0.052, 23.245], [0.689, 9.438, 22.958], [2.436, 5.301, 23.245], [7.685, 4.188, 22.956], [2.385, 0.292, 21.094], [0.186, 4.002, 15.202], [6.018, 0.688, 21.024], [3.999, 5.466, 19.119], [9.515, 9.039, 17.126], [9.436, 1.42, 24.718], [0.684, 6.713, 22.76], [7.433, 3.463, 15.083], [1.94, 4.048, 17.19], [1.887, 0.084, 15.635], [6.072, 0.074, 17.173], [8.304, 0.681, 18.888], [7.929, 6.777, 15.995], [9.242, 4.195, 17.389], [5.945, 5.157, 17.26], [0.673, 8.234, 19.086], [7.736, 5.738, 19.244], [2.041, 9.647, 17.078], [5.511, 9.362, 14.201], [8.858, 8.237, 15.685], [7.388, 1.792, 17.096], [5.176, 6.398, 16.145], [9.832, 1.695, 16.592], [5.652, 6.978, 14.517], [5.533, 7.962, 16.956], [0.149, 3.211, 16.908], [8.841, 5.255, 14.158], [2.517, 4.372, 14.889], [4.322, 3.819, 11.949], [10.007, 7.462, 14.58], [5.5, 2.25, 13.716], [2.401, 2.771, 20.498], [0.42, 2.973, 18.859], [0.421, 10.117, 14.511]]}, "structure_after_r2SCAN": {"cell_angstrom": [10.5, 10.5, 30.0], "elements": "O O O O Si O O Si O O O Si O O Si O O Si O O O O O O O O O O Si O Si O Si O O Si O Si O O O O Si O Si O O Si O O Si Si Si O O Si O O O O O Si Si O Si Si O Si Si Si O O O O O O O O O O Hf Hf Hf Hf Hf O Hf O O Hf Hf O O O O O O O O Hf O O O Hf Hf O Hf O O Hf Hf O Hf O O Hf O O O O O O Hf O O Hf Hf Hf O O Hf Hf Hf O Hf O O O O O O O O O O Mo O O O O O O O O La Mo La Mo O O O Mo La La O O O O O O", "tags": "01000010101100001000110010110110011101110110101010101000111111100011011021212121222121112212122222112212122111122221211112211211211122221111122111111111111111111111111111", "positions_angstrom": [[1.927, 1.31, 7.619], [6.712, 0.564, 11.332], [3.949, 4.829, 5.848], [0.362, 1.265, 5.498], [1.901, 1.433, 5.986], [4.692, 8.739, 5.364], [6.141, 4.896, 12.907], [2.369, 4.428, 5.978], [0.548, 1.024, 12.321], [0.579, 6.617, 7.422], [7.255, 9.725, 14.598], [5.215, 5.067, 11.558], [9.398, 4.539, 7.199], [5.057, 4.369, 8.049], [8.849, 8.543, 6.044], [2.846, 0.21, 5.472], [0.763, 8.832, 12.311], [0.757, 1.27, 8.736], [10.086, 7.746, 5.323], [2.122, 8.178, 5.843], [8.906, 10.005, 12.271], [8.87, 5.59, 11.825], [7.41, 8.107, 5.411], [7.438, 3.297, 8.424], [5.542, 2.467, 9.887], [5.612, 6.641, 6.658], [4.895, 8.006, 9.59], [2.489, 7.97, 10.572], [5.364, 5.053, 6.618], [0.086, 3.688, 11.85], [3.872, 2.548, 12.559], [6.166, 9.104, 7.482], [8.04, 3.655, 6.947], [2.512, 2.69, 13.328], [-0.028, 4.995, 9.53], [9.688, 9.005, 8.988], [9.86, 1.13, 7.931], [-0.077, 10.101, 12.813], [4.14, 1.218, 11.661], [0.992, 2.192, 9.989], [2.357, 2.89, 5.425], [10.294, 7.853, 9.982], [5.618, 3.954, 14.177], [6.804, 4.389, 6.137], [0.031, 2.176, 11.314], [1.598, 4.3, 7.434], [4.488, 8.972, 12.087], [5.981, 8.136, 6.174], [9.044, 1.693, 10.836], [1.528, 5.65, 5.223], [5.35, 1.052, 10.589], [9.491, 1.085, 6.344], [6.078, 3.768, 9.156], [8.904, 10.156, 5.892], [3.611, 9.394, 7.67], [0.962, 7.053, 5.905], [6.631, 3.637, 19.137], [0.892, 6.224, 11.677], [8.426, 9.794, 9.693], [0.509, 10.074, 9.136], [6.21, 4.906, 10.298], [8.26, 0.261, 10.986], [4.064, 7.898, 10.992], [8.875, 8.168, 7.618], [4.966, 9.235, 8.561], [0.256, 5.11, 7.937], [4.394, 6.42, 11.556], [10.245, 5.161, 11.153], [3.306, 9.262, 6.071], [0.988, 7.758, 11.103], [5.018, 0.081, 9.394], [8.444, 2.309, 6.124], [1.579, 7.239, 24.555], [4.332, 4.66, 14.825], [1.575, 1.989, 24.558], [1.552, 8.612, 20.823], [5.076, 9.679, 24.614], [8.593, 0.786, 20.946], [3.324, 2.029, 22.604], [-0.224, 5.964, 19.073], [8.577, 5.868, 23.084], [3.327, 3.282, 24.188], [-0.172, 8.531, 24.185], [6.723, 7.673, 20.456], [6.826, 8.532, 24.185], [3.313, 0.597, 18.989], [-0.201, 7.446, 20.502], [8.62, 3.376, 20.767], [6.826, 2.031, 22.603], [-0.173, 3.281, 24.186], [8.655, 9.958, 19.089], [1.577, 9.679, 24.617], [6.743, 9.093, 18.867], [-0.172, 4.753, 22.797], [-0.177, 2.03, 22.602], [1.577, 4.43, 24.615], [8.575, 7.236, 24.556], [6.824, 7.281, 22.601], [-0.154, 0.772, 19.005], [8.47, 4.889, 19.401], [5.075, 7.238, 24.555], [8.577, 4.427, 24.609], [8.532, 8.616, 20.642], [1.579, 0.618, 23.089], [7.017, 2.074, 20.477], [5.076, 1.989, 24.558], [5.076, 5.868, 23.084], [2.735, 6.543, 15.741], [8.588, 6.118, 20.993], [4.777, 9.65, 18.38], [3.308, 1.975, 20.425], [6.826, 10.004, 22.798], [5.077, 0.618, 23.088], [8.577, 9.676, 24.609], [5.077, 4.43, 24.612], [-0.182, 2.144, 20.443], [3.324, 7.279, 22.598], [2.818, 10.516, 14.689], [4.897, 8.627, 20.415], [3.963, 3.445, 19.29], [5.021, 6.07, 20.896], [3.326, 4.752, 22.798], [3.326, 8.53, 24.186], [1.255, 2.141, 15.759], [2.998, 8.618, 18.722], [6.827, 3.282, 24.186], [1.505, 9.947, 19.267], [5.078, 5.083, 19.084], [3.327, 10.002, 22.799], [1.54, 6.056, 20.918], [1.498, 4.852, 19.151], [3.216, 7.454, 20.432], [8.578, 0.617, 23.086], [-0.17, 10.004, 22.799], [1.577, 5.867, 23.085], [6.826, 4.754, 22.796], [1.548, 0.817, 20.934], [-0.416, 4.389, 15.046], [5.174, 1.24, 20.896], [3.188, 5.978, 18.938], [8.817, 9.534, 16.985], [8.577, 1.985, 24.558], [-0.174, 7.278, 22.601], [6.93, 3.815, 15.064], [1.227, 4.357, 17.1], [1.339, 0.421, 15.508], [5.276, 0.424, 16.873], [7.442, 1.154, 18.745], [7.29, 7.244, 15.952], [8.528, 4.752, 17.196], [5.181, 5.445, 17.083], [-0.136, 8.733, 18.942], [6.889, 6.227, 19.073], [1.377, 10.125, 17.031], [4.973, 9.633, 14.156], [8.272, 8.624, 15.562], [6.616, 2.211, 16.941], [4.462, 6.679, 15.937], [9.13, 2.167, 16.498], [5.109, 7.227, 14.372], [4.682, 8.256, 16.78], [-0.6, 3.706, 16.795], [8.337, 5.627, 14.04], [1.973, 4.39, 14.74], [4.112, 3.89, 11.665], [9.423, 7.75, 14.518], [5.152, 2.479, 13.63], [1.561, 3.277, 20.372], [-0.424, 3.461, 18.747], [-0.06, 10.241, 14.45]]}, "run_times": ["melt and quench of 2 cells with the learned potential PET-MAD, 64 runs (170 atoms): 2,538 to 6,444 s each on 4 vCPUs (AMD EPYC, Intel Xeon).", "r²SCAN relaxation, 128 runs (170 atoms): 143 to 1,009 s each on 16 vCPUs (AMD EPYC, Intel Xeon).", "HSE06 single point, 4 runs (170 atoms): 505 to 1,265 s each on 16 vCPUs (AMD EPYC, Intel Xeon)."]}